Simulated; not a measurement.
{"formula": "BaRh2GaAs", "space_group": "I4mm", "property": "orbital make-up of the electronic states", "method": {"name": "r²SCAN, with Löwdin's projections of the states", "program": "our DFT code", "known_error": "In our tests on 61 crystals, our DFT code and VASP agreed within 0.05 eV on a centre and 1 point on a share nine times in ten, but another choice of orbitals often changes a share by 10 to 60% of itself, and typically moves a centre by 0.1 eV, or by 0.3 for an early metal's d and 0.7 for a metal's p."}, "notes": ["Our DFT code projects the states on free atoms' orbitals, made orthogonal by Löwdin's method, and our own script averages over energy, so counts and shares are approximate.", "A shell's centre is the mean energy of the middle 80% of its filled states, over all its element's atoms, and its marks are the means around their 10% and 90% points. Its count includes its share of the bonds, so a formally empty shell has one too.", "Energies are from the Fermi level, and states are counted down to −12 eV, or −17 for Ba 5p, Ga 4s, Ga 4p, As 4s and As 4p. A shell may have gaps between its marks, so its centre is a mean and needn't be a level. Weight in a distant band can pull a mark far out, and the centre too.", "Densities of states are of both spins, and are converged to about 5%, except beside narrow peaks and in dips. Those at the Fermi level are averaged over about 0.1 eV, so beside a steep edge they take in its tail.", "The rest of the states lies in shells that aren't named, such as most elements' outer s, or in no orbital, as between the atoms. Most metals' empty p shells aren't projected on, so their neighbours' counts and shares take in part of that weight.", "The empty d shell of Ba is projected on for the shares, and not for the counts.", "The d shell of Ba is wide enough to take in part of the neighbours' states, so its weight at the Fermi level can be too high.", "These states are calculated without spin–orbit coupling, which would split Ba 5p."], "values": {"filled_shells": {"Ba 5p": {"electrons_per_atom": 6.0, "centre_eV": -13.86, "lower_mark_eV": -14.2, "upper_mark_eV": -13.0}, "Rh 4d": {"electrons_per_atom": 8.4, "centre_eV": -2.8, "lower_mark_eV": -5.0, "upper_mark_eV": -1.3}, "Ga 4s": {"electrons_per_atom": 1.4, "centre_eV": -6.44, "lower_mark_eV": -7.6, "upper_mark_eV": -1.6}, "Ga 4p": {"electrons_per_atom": 2.2, "centre_eV": -2.73, "lower_mark_eV": -6.5, "upper_mark_eV": -0.8}, "As 4s": {"electrons_per_atom": 1.6, "centre_eV": -11.78, "lower_mark_eV": -12.8, "upper_mark_eV": -7.5}, "As 4p": {"electrons_per_atom": 3.7, "centre_eV": -4.05, "lower_mark_eV": -5.5, "upper_mark_eV": -1.1}}, "states_at_the_fermi_level_per_eV_per_atom": 0.25, "mean_states_per_eV_per_atom_in_ranges_from_the_fermi_level": {"−1.5 to 0 eV": 0.45, "−0.3 to 0 eV": 0.26, "0 to 0.3 eV": 0.29, "0 to 1.5 eV": 0.59}, "shares_at_the_fermi_level_percent": {"Rh 4d": 44, "As 4p": 20, "Ba 5d": 13, "Ga 4p": 10, "Ga 4s": 5, "As 4s": 1, "the rest": 7}, "states_at_the_fermi_level_per_eV_per_atom_of_its_element": {"Ba 5d": 0.16, "Rh 4d": 0.27, "Ga 4s": 0.058, "Ga 4p": 0.13, "As 4s": 0.014, "As 4p": 0.25}}, "structure": {"cell": {"a": 4.201, "c": 12.102}, "sites": [["Ba", "2a", 0, 0, 0], ["Rh", "4b", 0, 0.5, 0.2405], ["Ga", "2a", 0, 0, 0.3455], ["As", "2a", 0, 0, 0.6409]], "relaxed_in": "r²SCAN", "starting_structure": "a calculated one from the Open Quantum Materials Database"}, "ground_state": {"method": "r²SCAN", "program": "our DFT code", "energy_above_hull_meV_per_atom": 31, "magnetic_order": "none"}, "notes_on_the_results": {"notes": ["Within 1.5 eV of the Fermi level the density of states, per eV and atom and averaged over about 0.1 eV, is highest (0.95) at +0.90 eV. Within 1.5 eV of the Fermi level it is lowest (0.25) at −0.05 eV."]}, "run_times": {"this_property": ["Our DFT code, r²SCAN single point with density of states, 2 runs (5 atoms, 9×9×9 k-mesh, 17×17×17 k-mesh for the density of states): 20 to 21 s each on 16 vCPUs (AMD EPYC).", "Of these, the runs added for the analysis of the shells (methods run: r²SCAN) used 5.3 vCPU-minutes.", "Of these, the runs added for the analysis of the Fermi level (methods run: r²SCAN) used 5.6 vCPU-minutes.", "A calculation may also rest on runs that weren't added for it."]}}